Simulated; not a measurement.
{"material": "amorphous Sn₀.₈Al₀.₂O₁.₉ on Si₃Ge", "family": "amorphous insulators on silicon, germanium and other cubic channels", "design": {"channel": "Si3Ge", "host": "Sn", "guest": "Al", "share": 0.2, "nitrogen": 0}, "what": "band alignment of amorphous Sn₀.₈Al₀.₂O₁.₉ and Si₃Ge(001), as the mean of 10 stacks", "method": "A stack is periodic, with two abrupt interfaces on Si₃Ge(001), and has no native oxide, interlayer, hydrogen or fixed charge. The insulator has just enough extra anions to take the electrons of the faces' cut bonds. The channel is an unstrained, ordered cell of eight atoms, and not a random alloy. The insulator was melted and quenched between the faces by the learned potential PET-MAD, with every mass set to 25 u, under restraints that keep the channel whole, its back bonds free of anions, the anions apart and the film unpolarised. Then r²SCAN relaxed it for up to about eight steps at one k-point, with the channel's inner planes held, and lined up the two sides by the potentials at their atoms. The insulator's edges are medians over 6 cells of the glass alone, which PET-MAD quenched and r²SCAN relaxed. They are from PBE0 with 1/ε∞ of exact exchange, in one snapshot of PET-MAD's zero-point and 300 K vibrations. The channel's edges are HSE06's at r²SCAN's lattice, with the valence edge raised as spin–orbit coupling raises r²SCAN's. The code is our DFT code, but for the channel's lattice and spin–orbit shift and the glass's ε∞, which are VASP's. The optical permittivity is from r²SCAN in VASP.", "check_against_measurements": {"summary": "This method failed its check, against internal photoemission from one group on 12 channels and photoemission from seven groups on silicon. Between channels, a change in the insulator's conduction edge over the channel's valence edge was 0.68 eV off (root mean square), where 0.5 was allowed and predicting no change gives 0.70. A change of insulator was 0.69 eV off for electrons, against 0.64, and 0.87 for holes, against 0.92. Without silica, both were about twice as far off as predicting no change. Against internal photoemission, the conduction edges of insulators other than silica lay 0.5 eV too low on silicon, on average, and 0.5 eV too high on germanium. Barriers for holes were 0.7 eV too high on average, and Al₂O₃'s and HfO₂'s on silicon 0.9 to 2.3 eV too high. Nine of the alloy channels weren't compared, SiGe among them. The channel's gap, which the barrier for electrons subtracts, is unchecked, as are the density, the permittivity and the bonds.", "properties": {}}, "caveats": ["The potential feels no long-range field, and it sets where the ions near the interface end up, and so the interface's dipole. Melting eight pairs again in r²SCAN moved their mean barriers by up to 0.7 eV, and the standard errors leave that out.", "A stack has a gap if r²SCAN gives it over 0.3 eV at its one k-point. The others are averaged in, and the mean is unsound if they are the majority.", "By our own rule, a cell is partly crystallised if its cations' strongest Bragg peak is over half a perfect crystal's. Glassy ones have 0.15 to 0.4 of it, and some lie between.", "The hybrid's gaps of these glasses can miss those of real films by about 2 eV either way. Silica's is 9.9 eV against a measured 8.9 (Afanas'ev and Stesmans, 2000)."], "percent_of_stacks_with_a_gap": 30.0, "channel_gap_ev": 0.915, "values": {"electron_barrier_ev": null, "hole_barrier_ev": null, "insulator_gap_ev": 3.453, "density_g_cm3": 5.718, "optical_permittivity": 3.851}, "standard_errors_of_sampling": {"electron_barrier_ev": 0.086, "hole_barrier_ev": 0.098, "insulator_gap_ev": 0.135, "density_g_cm3": 0.056, "optical_permittivity": 0.051}, "standard_deviation_between_stacks_ev": 0.195, "with_the_glass_edges_from": {"r2scan": {"electron_barrier_ev": null, "hole_barrier_ev": null}, "hse06": {"electron_barrier_ev": null, "hole_barrier_ev": null}, "dielectric_dependent_pbe0_at_rest": {"electron_barrier_ev": null, "hole_barrier_ev": null}}, "partly_crystallised_but_counted_with_the_rest": {"stacks": "0 of 10", "cells_of_the_glass": "0 of 6"}, "definitions": "The barrier for holes is the channel's valence edge less the insulator's, and that for electrons is the insulator's conduction edge less the channel's. By our own rule, the glass's valence edge passes over one filled level for every 20 anions, which in oxides usually puts it 0.2 to 0.7 eV under the highest, and with nitrogen can put it further. Its conduction edge passes over up to as many empty levels that are spread over fewer than ten atoms.", "notes_on_the_results": {"why_null": "Most of this design's stacks have no gap, so charge can cross their interfaces and pin the line-up. The mean barriers are left null, as are those of each stack with no gap."}, "run_times": ["r²SCAN and HSE06 on the channel's crystal in our DFT code (8 atoms): 120 s on 16 vCPUs (Intel Xeon).", "melt, quench and vibrations of the glass with PET-MAD, 6 runs (116 atoms): 1,803 to 2,078 s each on 4 vCPUs (AMD EPYC).", "r²SCAN relaxation of the glass in our DFT code, 6 runs (116 atoms): 131 to 1,586 s each on 16 vCPUs (AMD EPYC, Intel Xeon).", "levels of the glass in our DFT code, once with HSE06 and twice with dielectric-dependent PBE0, 6 runs (116 atoms): 427 to 1,094 s each on 16 vCPUs (AMD EPYC, Intel Xeon).", "melt and quench of the insulator on the channel with PET-MAD, 10 runs (220 atoms): 966 to 1,546 s each on 16 vCPUs (AMD EPYC).", "r²SCAN relaxation of the stack in our DFT code, 10 runs (220 atoms): 226 to 563 s each on 16 vCPUs (AMD EPYC, Intel Xeon)."]}